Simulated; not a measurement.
{"formula": "SnS", "space_group": "P-1", "property": "infrared spectrum", "method": {"name": "r²SCAN+rVV10, from the harmonic vibrations at Γ and the Born charges, with the response to a field in r²SCAN", "program": "dft", "known_error": "In our tests of r²SCAN on 200 measured infrared and Raman lines of 41 crystals, half of the frequencies were within 1.6% and nine in ten within 7%, soft ones worst, but no intensity was compared with a measurement."}, "notes": ["By symmetry, the optical modes are 12Ag, seen in Raman spectra alone; and 9Au, seen in infrared spectra alone.", "Only a few kinds of bond are examined in naming a mode's motion, so it may also stretch others.", "The lines are at their harmonic, transverse frequencies. Stability away from Γ wasn't calculated. Intensities are areas, averaged over directions and for a mole of the formula as it's written. A relative one has the largest as 100, and is null where symmetry forbids the line. Only the main shares of the kinetic energy are given.", "The values leave out spin–orbit coupling."], "caution": "Some of these results are doubtful; see the notes after them.", "structure": {"cell": {"a": 5.819, "b": 5.918, "c": 6.058, "alpha": 77.24, "beta": 77.13, "gamma": 89.79}, "sites": [["Sn", "2i", 0.2207, 0.4695, 0.2477], ["Sn", "2i", 0.2765, 0.0718, 0.7425], ["S", "2i", 0.2009, 0.9203, 0.1925], ["S", "2i", 0.3005, 0.5074, 0.804]], "relaxed_in": "r²SCAN+rVV10", "starting_structure": "a calculated one from the Alexandria database"}, "values": {"infrared_active_lines": 9, "strongest_line_cm-1": 102, "its_intensity_km_per_mol": 370, "total_intensity_km_per_mol": 1650, "highest_polar_longitudinal_frequency_cm-1": 292, "lines": [{"frequency_cm-1": 45, "symmetry": "Ag", "relative_intensity": null, "raman_active": true, "kinetic_energy": "Sn 98%"}, {"frequency_cm-1": 55, "symmetry": "Ag", "relative_intensity": null, "raman_active": true, "kinetic_energy": "Sn 93%"}, {"frequency_cm-1": 58, "symmetry": "Au", "relative_intensity": 12, "raman_active": false, "kinetic_energy": "Sn 91%"}, {"frequency_cm-1": 64, "symmetry": "Ag", "relative_intensity": null, "raman_active": true, "kinetic_energy": "Sn 83%, S 17%"}, {"frequency_cm-1": 70, "symmetry": "Au", "relative_intensity": 3, "raman_active": false, "kinetic_energy": "Sn 88%"}, {"frequency_cm-1": 75, "symmetry": "Ag", "relative_intensity": null, "raman_active": true, "kinetic_energy": "Sn 94%"}, {"frequency_cm-1": 84, "symmetry": "Au", "relative_intensity": 82, "raman_active": false, "kinetic_energy": "Sn 61%, S 39%"}, {"frequency_cm-1": 91, "symmetry": "Ag", "relative_intensity": null, "raman_active": true, "kinetic_energy": "Sn 90%"}, {"frequency_cm-1": 101, "symmetry": "Ag", "relative_intensity": null, "raman_active": true, "kinetic_energy": "Sn 76%, S 24%"}, {"frequency_cm-1": 102, "symmetry": "Au", "relative_intensity": 100, "raman_active": false, "kinetic_energy": "Sn 57%, S 43%"}, {"frequency_cm-1": 145, "symmetry": "Au", "relative_intensity": 20, "raman_active": false, "kinetic_energy": "S 96%", "motion": "stretches Sn–S"}, {"frequency_cm-1": 149, "symmetry": "Ag", "relative_intensity": null, "raman_active": true, "kinetic_energy": "S 71%, Sn 29%", "motion": "stretches Sn–S"}, {"frequency_cm-1": 164, "symmetry": "Au", "relative_intensity": 93, "raman_active": false, "kinetic_energy": "S 79%, Sn 21%", "motion": "stretches Sn–S"}, {"frequency_cm-1": 172, "symmetry": "Ag", "relative_intensity": null, "raman_active": true, "kinetic_energy": "S 99%", "motion": "stretches Sn–S"}, {"frequency_cm-1": 192, "symmetry": "Ag", "relative_intensity": null, "raman_active": true, "kinetic_energy": "S 95%", "motion": "stretches Sn–S"}, {"frequency_cm-1": 211, "symmetry": "Au", "relative_intensity": 36, "raman_active": false, "kinetic_energy": "S 93%", "motion": "stretches Sn–S"}, {"frequency_cm-1": 221, "symmetry": "Au", "relative_intensity": 92, "raman_active": false, "kinetic_energy": "S 80%, Sn 20%", "motion": "stretches Sn–S"}, {"frequency_cm-1": 222, "symmetry": "Ag", "relative_intensity": null, "raman_active": true, "kinetic_energy": "S 89%", "motion": "stretches Sn–S"}, {"frequency_cm-1": 237, "symmetry": "Au", "relative_intensity": 9, "raman_active": false, "kinetic_energy": "S 85%, Sn 15%", "motion": "stretches Sn–S"}, {"frequency_cm-1": 239, "symmetry": "Ag", "relative_intensity": null, "raman_active": true, "kinetic_energy": "S 90%", "motion": "stretches Sn–S"}, {"frequency_cm-1": 255, "symmetry": "Ag", "relative_intensity": null, "raman_active": true, "kinetic_energy": "S 89%", "motion": "stretches Sn–S"}]}, "ground_state": {"method": "r²SCAN+rVV10", "program": "dft", "energy_above_hull_meV_per_atom": 17, "magnetic_order": "none"}, "notes_on_the_results": {"notes": ["The second strongest line, at 164 cm⁻¹, is 93% as strong as the strongest, so a small error could make them change places.", "The Born charges, as means over directions and each element's atoms, are 3.69 for Sn and −3.69 for S. A line's dipole needn't follow from the mean Born charges, since their principal values run from 3.05 to 4.49 for Sn and from −4.46 to −2.36 for S.", "The remaining notes are on the crystal's structure and ground state.", "The crystal lies 17 meV per atom above another structure of this formula, a measured one (COD 8104281) in space group Pnma.", "At its size, the gap in r²SCAN+rVV10 is typically 20 to 40% too narrow, by our tests, and can be under half the real one."]}, "run_times": {"this_property": ["r²SCAN+rVV10 finite-difference Γ-point phonons with their ground state (8 atoms, 120 k-points): 2.3 min on 16 vCPUs (Intel Xeon).", "r²SCAN DFPT permittivity and Born charges with their ground state (8 atoms, 120 k-points, 432-point k-mesh for the density and further k-points of its own for the field's response): 2.3 min on 16 vCPUs (Intel Xeon).", "Together these used 73 vCPU-minutes."]}}